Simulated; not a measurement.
{"formula": "Sc2GaSn", "space_group": "P2_1/m", "property": "Bader charges", "method": {"name": "r²SCAN, with Bader's analysis of the density", "program": "our DFT code", "known_error": "In our tests on over 100 crystals, our DFT code's and VASP's mean charges of an element differed by 0.01 e in the median, and by about 0.3 e at most, in perchlorates, where our DFT code's match a calculation with all the electrons."}, "notes": ["A Bader charge is not an oxidation state: in a salt it's usually smaller, and in an alloy it also counts how the atoms share the space.", "Our own script averages the atoms' charges, and gives any maximum of the density on a bond between two like atoms of a non-metal or metalloid to those atoms.", "Electrons between the atoms, as in an electride, count as an atom's unless the density has a maximum there.", "The values leave out spin–orbit coupling."], "structure": {"cell": {"a": 5.655, "b": 3.965, "c": 8.173, "beta": 107.72}, "sites": [["Sc", "2e", 0.1874, 0.25, 0.4268], ["Sc", "2e", 0.7212, 0.25, 0.94], ["Ga", "2e", 0.114, 0.25, 0.7935], ["Sn", "2e", 0.6127, 0.25, 0.2909]], "relaxed_in": "r²SCAN", "starting_structure": "a calculated one from the Alexandria database"}, "values": {"mean_charges_e": {"Sc": 1.47, "Ga": -1.42, "Sn": -1.52}, "mean_basin_volumes_Å3": {"Sc": 13.0, "Ga": 27.6, "Sn": 33.6}}, "ground_state": {"method": "r²SCAN", "program": "our DFT code", "energy_above_hull_meV_per_atom": 26, "magnetic_order": "none"}, "run_times": {"this_property": ["Our DFT code, r²SCAN single point with Bader charges (8 atoms, 540 k-points): 16 s on 16 vCPUs (AMD EPYC)."]}}